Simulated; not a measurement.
{"formula": "Mg3Se2S", "space_group": "Cc", "property": "point defect", "of": {"defect": "F on S's site"}, "method": {"name": "HSE06 supercell at one k-point, with the atoms held where r²SCAN+rVV10 left them after a search in PBEsol, and corrected for its size", "program": "VASP 6.6.1, with our DFT code for the band gap and the permittivities, and pydefect 0.10.1 for the correction", "known_error": "Twenty donors' levels were 0.13 eV from measured ones on average, but the eight deeper than 0.1 eV were 0.3 off and the worst 1.2."}, "notes": ["Charges from +1 to −1 were calculated, in a supercell of 48 atoms whose images lie 10.9 Å apart. There, at one mean-value k-point, away from Γ, VASP relaxed twelve defect structures with PBEsol, and then, with r²SCAN+rVV10, the best at each charge that the defect held. A relaxation stops, often at its first step in the second functional, once it is predicted to gain under 4 meV more in the first or 8 meV in the second, and that gain is counted. One that runs out of steps may have up to 50 meV left. The size correction (after Kumagai and Oba) uses a static permittivity of 6.5.", "Only the nearest neighbours are listed, so longer bonds may be left out.", "The remaining notes are on the crystal's structure and ground state.", "The gap in r²SCAN+rVV10 is typically 20 to 30% too narrow, by our tests."], "caution": "Some of these results are doubtful; see the notes after them.", "values": {"host_band_gap_eV": 3.85, "stable_charges": [1, 0, -1], "transition_levels": [{"charges": "+1/0", "above_valence_band_eV": 3.16, "below_conduction_band_eV": 0.69}, {"charges": "0/-1", "above_valence_band_eV": 3.46, "below_conduction_band_eV": 0.39}]}, "structure": {"cell": {"a": 7.143, "b": 12.379, "c": 7.138, "beta": 109.4}, "sites": [["Mg", "4a", 0, 0.0774, 0], ["Mg", "4a", 0.0032, 0.2436, 0.5133], ["Mg", "4a", 0.0176, 0.4162, 0.0138], ["Se", "4a", 0.3811, 0.0839, 0.1337], ["Se", "4a", 0.3824, 0.2525, 0.6336], ["S", "4a", 0.3818, 0.4186, 0.1342]], "relaxed_in": "r²SCAN+rVV10", "starting_structure": "a calculated one from the Alexandria database"}, "ground_state": {"method": "r²SCAN+rVV10", "program": "our DFT code", "energy_above_hull_meV_per_atom": 39, "magnetic_order": "none"}, "notes_on_the_results": {"notes": ["VASP then ran HSE06 on three of the defect's structures and on the perfect cell, with the atoms held. Those are the states that were stable in r²SCAN or might become so, and the hybrid hasn't tested any other charge. The valence-band top is the perfect cell's highest level, moved by r²SCAN's step from its k-point to the true top, and the gap of 3.8 eV is HSE06's by our DFT code.", "As the Fermi level rises through the gap, the defect's charge goes from +1 to 0, then −1. (+1/0) lies 3.16 eV above the valence-band top and 0.69 eV below the conduction-band bottom. (0/−1) lies 3.46 eV above the valence-band top and 0.39 eV below the conduction-band bottom.", "Counting from the valence-band top, the study from r²SCAN+rVV10's energies, in the same gap, has (+1/0) at 3.06 eV; (0/−1) at 3.51 eV.", "At a charge of +1, it has 3 Mg at 2.12 to 2.15 Å, where S had 4 Mg at 2.46 Å (of which 1 Mg is now 3.92 Å away), and lies 0.6 Å off the site, and one Mg atom has moved 0.8 Å away from the defect's site. At a charge of 0, with one unpaired electron and 34% of the atoms' spin on one Mg and one F, it has 3 Mg at 2.07 to 2.10 Å, where S had 4 Mg at 2.46 Å (of which 1 Mg is now 3.39 Å away), and lies 0.8 Å off the site. At a charge of −1, it has 3 Mg at 1.96 to 2.13 Å, where S had 4 Mg at 2.46 Å (of which 1 Mg is now 3.40 Å away), and lies 1.2 Å off the site.", "HSE06 often makes so wide a gap too narrow, by a few tenths of an eV or, in the widest, by over 2 eV, so levels may lie further from one edge or both than is given, and one just inside the true gap may be missed."]}, "run_times": {"this_property": ["Our DFT code, r²SCAN single point (12 atoms, 36 k-points): 11 s on 4 vCPUs (Intel Xeon Platinum 8488C).", "Our DFT code, r²SCAN single point (12 atoms, 135 k-points): 3 s on one H100 GPU.", "Our DFT code, r²SCAN single point with band energies, 3 runs (12 atoms): from 11 s (36 k-points, bands at 13 k-points) to 34 s (36 k-points, bands at 78 k-points) on 4 vCPUs, summing to 62 s.", "Our DFT code, HSE06 single point with band energies (12 atoms, 3×3×3 k-mesh, bands at 3 k-points): 65 s on 16 vCPUs (AMD EPYC).", "Our DFT code, r²SCAN DFPT Γ-point phonons, permittivity and Born charges with their ground state (12 atoms, 36 k-points, further k-points of its own for the field's response): 52 s on 16 vCPUs (AMD EPYC).", "pydefect, finite-size charge corrections, 12 runs: 2 to 3 s each on 4 vCPUs, summing to 27 s.", "Its runs, timed or not, include those on the perfect crystal, and the semilocal search for the defect's structures."]}}